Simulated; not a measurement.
{"formula": "LaPd2Si", "space_group": "Cmcm", "property": "relaxed structure and formation energy", "method": {"name": "r²SCAN", "program": "dft", "known_error": "On alloys and other crystals with few anions or none in our tests, it missed measured formation enthalpies by 0.05 eV per atom and volumes by 1.5% on average. Its competing phases and elements may have used one too. Put on one zero, their energies agreed within 0.13 meV per atom in nine of ten, but about one magnetic run in fifty ended in another state."}, "notes": ["A learned potential took the relaxation's first steps, and DFT finished it. No distortion of lower symmetry was looked for, except any that an order of spins or orbitals brings, so the crystal may be unstable against one.", "The hull is built from a list of measured and predicted phases of these elements, in the same method. Most of those were relaxed by a learned potential and then loosely by DFT, which in a few left the potential's cell as it was.", "In our tests the cohesive energies of 22 transition metals missed by 0.4 eV per atom on average, and a compound carries its elements' errors in proportion.", "The states at the Fermi level are averaged over about 0.1 eV.", "A label such as Pd1 counts that element's sites, in the structure's order."], "values": {"formation_energy_eV_per_atom": -0.955, "energy_above_hull_meV_per_atom": 0, "cohesive_energy_eV_per_atom": 5.15, "band_gap_eV": 0.0, "states_at_fermi_level_per_eV_per_atom": 0.54, "unenhanced_sommerfeld_coefficient_mJ_per_K2_per_mol_of_atoms": 1.27, "density_g_per_cm3": 7.88, "volume_Å3_per_atom": 20.01, "magnetic_order": "none", "dimensions_of_bonding": 3, "is_polar": false, "nearest_neighbours_Å": {"Pd–Si": 2.43, "La–Pd": 3.11}, "neighbours": {"La": "10 Pd (4 at 3.11, 4 at 3.42 and 2 at 3.50 Å) and 4 Si at 3.27 Å", "Pd1": "1 Si at 2.44 Å, 2 Pd at 2.76 Å and 6 La (4 at 3.11 and 2 at 3.50 Å)", "Pd2": "4 Si (2 at 2.43 and 2 at 2.46 Å), 4 Pd at 2.94 Å and 4 La at 3.42 Å", "Si": "5 Pd (2 at 2.43, 1 at 2.44 and 2 at 2.46 Å) and 4 La at 3.27 Å"}, "shortest_distances_of_other_pairs_Å": {"Si–Si": 3.91}, "lowest_mixture_of_other_formulas": [{"formula": "La3Pd4Si4", "space_group": "Immm", "share_of_atoms": 0.55, "formation_energy_eV_per_atom": -0.985, "structure_is_from": "the Materials Project"}, {"formula": "La2Pd6Si", "space_group": "R-3m", "share_of_atoms": 0.45, "formation_energy_eV_per_atom": -0.899, "structure_is_by_analogy": true}], "energy_above_that_mixture_meV_per_atom": -8}, "structure": {"cell": {"a": 4.134, "b": 18.533, "c": 4.179}, "sites": [["La", "4c", 0, 0.1036, 0.25], ["Pd", "4c", 0, 0.4515, 0.25], ["Pd", "4c", 0, 0.7503, 0.25], ["Si", "4c", 0, 0.3197, 0.25]], "relaxed_in": "r²SCAN", "before_relaxation": {"source": "a calculated one from the Open Quantum Materials Database", "space_group": "Cmcm", "cell": {"a": 4.122, "b": 18.507, "c": 4.172}, "sites": [["La", "4c", 0, 0.1039, 0.25], ["Pd", "4c", 0, 0.4521, 0.25], ["Pd", "4c", 0, 0.7502, 0.25], ["Si", "4c", 0, 0.3213, 0.25]]}}, "notes_on_the_results": {"notes": ["The formation energy is relative to double hcp La, fcc Pd (ferromagnetic in r²SCAN, unlike the real metal; the moments lower it by about 10 meV per atom) and diamond Si.", "Another structure of this formula, one built by analogy with a form of PrPd₂Si, in space group Pnma, lies 17 meV per atom above the crystal.", "The relaxed crystal is itself among the listed phases, one from OQMD.", "No lower state came from starting with parallel or opposed spins."]}, "run_times": {"relaxation_and_ground_state": ["The learned potential PET-MAD, first guess at the structure, which DFT may not use (8 atoms): 15 s on 4 vCPUs (AMD EPYC).", "r²SCAN single point, 9 runs (8 atoms): from 11 s (200 k-points, light settings) to 31 s (200 k-points, spin-polarised, light settings) on 4 vCPUs (AMD EPYC), summing to 2.7 min.", "r²SCAN single point, 4 runs (16 atoms, spin-polarised, light settings): from 16 s (100 k-points) to 26 s (144 k-points) on 16 vCPUs (AMD EPYC), summing to 80 s.", "r²SCAN relaxation (8 atoms, 280 k-points, 6 steps): 11 s on 16 vCPUs (AMD EPYC).", "r²SCAN single point with band energies (8 atoms, 320 k-points, bands at 254 k-points): 14 s on 16 vCPUs (AMD EPYC).", "Together these used 40 vCPU-minutes."]}}